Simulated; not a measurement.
{"formula": "MnGaGe", "space_group": "I4/mmm", "property": "magnetic ground state among collinear orders", "method": {"name": "r²SCAN", "program": "dft", "known_error": "On metals of V to Ni other than oxides and halides in our tests, it told rightly whether a magnet has a net moment or is an antiferromagnet in 82 of 96, made strong magnets' net moments 14% too large on average, and gave moments to 13 of 22 that have no magnetic order. Its competing phases and elements may have used one too. Put on one zero, their energies agreed within 0.13 meV per atom in nine of ten, but about one magnetic run in fifty ended in another state."}, "notes": ["The moments are spins alone, and a site's is that within a sphere whose radius is about 0.4 of its atom's shortest bond.", "Moments that are too large can reverse the polarisation's sign, as they do in iron.", "In our tests r²SCAN made most magnetic metals' net moments too large, a few by over half. A weak moment can be several times too large, and even a large one may not be real.", "r²SCAN's large moments on Mn made several metals' volumes over 5% too large in our tests."], "caution": "Some of these results are doubtful; see the notes after them.", "values": {"magnetic_order": "ferromagnetic", "kind_of_order_is_decided_in_this_method": false, "net_moment_μB_per_formula_unit": 3.05, "magnetisation_T": 0.75, "site_moments_μB": {"Mn": 3.24, "Ga": -0.06, "Ge": -0.09}, "spin_polarisation_at_fermi_level_percent": -24, "list_of_orders": [{"order": "spins opposed in none of the Mn–Mn pairs at 2.83 Å and all at 5.89 Å", "energy_meV_per_magnetic_atom": -4.0}, {"order": "spins opposed in none of the Mn–Mn pairs at 2.83 Å and half at 5.89 Å", "energy_meV_per_magnetic_atom": -1.5}, {"order": "parallel spins", "energy_meV_per_magnetic_atom": 0}, {"order": "spins opposed in all of the Mn–Mn pairs at 2.83 Å and none at 5.89 Å", "energy_meV_per_magnetic_atom": 5.7}]}, "measured": ["Measured on MnGaGe (Cu2Sb type, P4/nmm): ordered moment 1.66 μB (for Mn, M(I) site).", "Measured on MnGaGe (P4/nmm): saturation magnetisation 0.417 T (293 K).", "Measured on MnGaGe (P4/nmm): saturation moment per atom 0.5533 μB (4.2 K, saturation magnetization)."], "structure": {"cell": {"a": 4.016, "c": 11.774}, "sites": [["Mn", "4c", 0, 0.5, 0], ["Ga", "4e", 0, 0, 0.1464], ["Ge", "4e", 0, 0, 0.3577]], "relaxed_in": "r²SCAN", "starting_structure": "a calculated one from the Alexandria database"}, "ground_state": {"method": "r²SCAN", "program": "dft", "energy_above_hull_meV_per_atom": 51}, "notes_on_the_results": {"notes": ["By their coarse meshes of k-points, the list's energies can be several meV off.", "The polarisation is averaged over about 0.1 eV, and is negative since it favours the minority spin.", "Another structure of this formula, one from the Materials Project in space group P4/nmm, lies 10 meV per atom below the crystal.", "The magnetic order is undecided, since the lowest states are too close to rank with confidence. One of them has opposed spins and no net moment, and the values are for another.", "This is the lowest state found from ten collinear starts. The list's distances and energies, per Mn, are from rougher runs with fewer k-points, on the structure relaxed from parallel spins. With the two compared states relaxed and with the full k-points, the best other state lies 0.2 meV per Mn higher. The list leaves out further states, from +24 up."]}}